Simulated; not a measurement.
{"material": "amorphous SiO₂/largely crystalline HfO₂ with an oxide layer of 75% Sr and 25% Lu", "family": "dipole layers between amorphous silica and largely crystalline hafnia", "design": {"dopant": "Sr", "codopant": "Lu", "share": 25}, "added_cations_1e14_per_cm2": {"Lu": 1.81, "Sr": 5.44}, "method": "Learned potentials made this structure. NEP89 quenched the two films, and PET-MAD relaxed them, and then, with every mass set to 25 u, melted the middle of the stack at 5000 K, held it at 3200 K for 4.5 ps, cooled it to 1400 K in 9 ps and then to 100 K, and relaxed it. r²SCAN at 500 eV (PAW, Γ point, dipole correction) then relaxed it for up to 12 steps, towards 0.12 eV/Å. Atoms tagged 0 stayed where the potentials put them, and those tagged 2 moved as one body. The undoped stacks' and crystalline oxides' values were calculated beforehand in the DFT code, with the same PAW files. A threshold shift is the vacuum step of a blank, which is the same stack with a layer of HfO₂, less this stack's.", "check_against_measurements": "This method missed its check: for six elements, differences between mean shifts were 0.32 V off, where 0.25 was allowed and predicting no change gives 0.44. That supports a large change's direction, and not its size. The other quantities are unchecked. No measured shift was compared for Lu. Measured with Sr alone, in other stacks: the most negative of five caps of unknown dose (Kirsch et al., Applied Physics Letters, 2008), whose shifts were 0.25 to 0.6 V in size (Sivasubramani et al., VLSI Symposium 2007).", "limits": "There is no silicon channel, gate metal or fixed charge, and the layer was put at the interface by hand. The potentials have no explicit long-range electrostatics. PET-MAD's energies favour large dipoles more than r²SCAN's do, so it probably exaggerates differences between layers. The slab's free faces can set its gap. The melt's height is fixed by an assumed volume for each oxide, which the added thickness mostly repeats.", "note": "This is one small glass. Its step scatters from glass to glass by 0.6 to 1.2 V, depending on the layer, so only the mean of many is a prediction. A state's shares are as the DFT code divides it among the atoms, and another division would give other shares.", "zero_of_the_shifts": "The blank only adds HfO₂ to HfO₂, which should shift nothing, yet its vacuum step lies 0.26 ± 0.05 V from that of the stack with no layer, for an unknown cause. So the zero of these shifts is unsure by about that much, and those from the blank were mostly more negative than the measured ones.", "threshold_shift_of_all_cells_V": {"mean": -1.041, "standard_error": 0.085, "cells": 128, "mean_from_the_stack_with_no_layer": -0.776}, "r2SCAN": {"vacuum_step_hafnia_less_silica_eV": 0.129, "slab_gap_eV": 3.552, "highest_filled_state_shares": {"O": 0.95, "Si": 0.0, "Hf": 0.04, "Sr": 0.0, "Lu": 0.0}, "lowest_empty_state_shares": {"O": 0.53, "Si": 0.04, "Hf": 0.04, "Sr": 0.34, "Lu": 0.04}, "threshold_shift_V": -1.809, "largest_force_left_eV_per_angstrom": 0.098, "dopants": {"Lu": {"effective_coordination_number": 4.76, "oxygen_bond_angstrom": 2.198, "share_of_its_oxygens_on_Si": 0.6, "share_of_its_oxygens_on_Hf": 0.4}, "Sr": {"effective_coordination_number": 5.31, "oxygen_bond_angstrom": 2.516, "share_of_its_oxygens_on_Si": 0.44, "share_of_its_oxygens_on_Hf": 0.56}}, "Si_O_Si_bridges": 44, "oxygens_on_one_Si": 8, "O_O_bonds": 0}, "structure_from_the_learned_potentials": {"cell_angstrom": [10.5, 10.5, 29.0], "elements": "O O Si O O Si O Si Si O O O Si O O O O O O O O O O Si O O O O O Si Si O Si Si O O O O Si O O O O Si Si O Si Si Si O O Si Si O Si O O O Si O O O Si O Si O O Si O O O Si O O Hf O O O Hf O Hf O O O O O O Hf O O Hf O O O O O Hf O Hf O Hf O Hf O Hf Hf O Hf Hf Hf O Hf O O Hf O O Hf O Hf O Hf O O O O O O O O Hf Hf O Hf O O O O Hf O Hf O O O O O Sr Sr O Lu O Lu O Sr O O Sr Sr O O Sr", "tags": "10111001000001111011110001100110010111100010001010000010110100100001101012122121121112211211112112221122221222212121212211221221111211122221121211111111111111111", "positions_angstrom": [[6.776, 7.045, 11.308], [4.267, 9.809, 8.708], [2.281, 2.758, 10.403], [0.814, 2.466, 11.189], [10.424, 4.893, 11.619], [1.011, 0.326, 6.66], [6.202, 9.382, 6.787], [6.558, 10.467, 11.796], [4.406, 6.244, 7.129], [1.91, 1.123, 5.559], [3.037, 5.492, 7.52], [6.726, 3.792, 5.1], [10.164, 8.204, 6.548], [1.083, 6.641, 10.02], [8.605, 3.098, 11.483], [3.685, 7.803, 12.115], [10.211, 2.989, 13.538], [7.624, 4.59, 7.518], [2.577, 9.686, 10.71], [6.479, 0.309, 13.354], [3.347, 2.929, 11.574], [2.725, 1.431, 9.621], [8.337, 10.475, 7.778], [10.288, 6.881, 9.089], [7.386, 8.302, 8.826], [1.982, 3.915, 9.298], [7.71, 9.449, 11.2], [5.408, 3.419, 7.381], [9.9, 5.67, 8.083], [3.663, 9.397, 11.92], [6.469, 6.687, 12.878], [10.489, 1.35, 7.366], [3.357, 1.663, 6.086], [1.006, 6.081, 11.538], [8.288, 2.269, 6.446], [2.654, 6.55, 14.283], [2.492, 5.512, 11.914], [4.986, 5.775, 12.975], [7.741, 8.018, 10.394], [9.252, 4.658, 5.596], [2.946, 2.609, 7.367], [0.332, 9.541, 5.934], [3.415, 10.042, 13.42], [2.288, 4.052, 7.695], [7.985, 3.82, 6.127], [8.599, 2.178, 9.082], [7.654, 2.566, 10.3], [4.647, 9.438, 7.166], [2.833, 10.393, 9.234], [0.233, 6.815, 5.913], [1.908, 10.267, 7.885], [6.268, 4.406, 8.371], [8.918, 1.454, 7.684], [4.84, 5.424, 5.763], [0.931, 6.862, 14.284], [10.433, 8.205, 8.162], [5.102, 9.881, 11.352], [6.587, 3.746, 9.834], [7.622, 9.087, 7.441], [9.149, 7.218, 10.234], [4.16, 0.255, 6.313], [5.475, 5.844, 8.338], [10.152, 3.34, 11.974], [4.175, 7.852, 6.919], [10.364, 5.351, 6.551], [8.543, 8.26, 6.388], [1.026, 4.237, 6.694], [3.464, 6.404, 12.854], [7.508, 5.659, 13.561], [4.233, 2.712, 5.169], [6.734, 1.408, 10.959], [5.255, 3.833, 5.785], [6.197, 7.911, 13.881], [6.747, 0.813, 23.84], [7.077, 2.527, 19.73], [6.75, 4.312, 23.85], [1.496, 0.811, 23.841], [8.199, 0.792, 20.118], [2.791, 9.553, 23.472], [5.796, 6.119, 18.241], [6.983, 6.122, 19.854], [9.517, 2.561, 22.081], [5.646, 0.959, 20.193], [8.757, 4.946, 16.732], [5.769, 2.574, 18.12], [9.188, 7.813, 23.893], [6.795, 6.059, 21.888], [4.395, 4.354, 18.621], [5.658, 4.262, 20.229], [6.792, 9.563, 21.883], [1.721, 6.108, 19.741], [0.396, 0.824, 20.243], [2.916, 0.826, 19.972], [5.653, 7.782, 20.251], [6.796, 2.569, 21.886], [0.56, 5.721, 18.088], [9.661, 4.172, 18.387], [1.544, 6.057, 21.888], [2.794, 2.557, 23.474], [6.748, 7.814, 23.842], [7.212, 9.48, 19.692], [8.49, 2.425, 18.198], [8.043, 9.559, 23.467], [4.264, 9.555, 22.081], [0.13, 0.811, 22.367], [8.044, 2.559, 23.471], [0.655, 9.891, 18.032], [8.044, 6.06, 23.474], [2.792, 6.054, 23.476], [0.129, 7.81, 22.368], [3.937, 7.807, 23.899], [9.648, 0.805, 18.629], [3.942, 4.305, 23.9], [0.51, 2.585, 18.123], [5.378, 7.807, 22.371], [0.464, 7.823, 20.15], [4.266, 6.057, 22.088], [5.257, 2.654, 15.95], [1.495, 7.806, 23.844], [0.132, 4.31, 22.371], [2.883, 4.336, 20.006], [1.769, 9.54, 19.746], [9.188, 0.807, 23.892], [9.515, 9.561, 22.075], [4.518, 4.416, 16.538], [3.936, 0.802, 23.894], [1.546, 2.567, 21.887], [5.721, 9.571, 18.408], [0.345, 4.257, 20.227], [3.948, 2.738, 14.471], [4.433, 0.788, 18.555], [5.383, 4.309, 22.375], [3.264, 2.606, 18.174], [1.811, 2.581, 19.744], [8.145, 4.452, 19.701], [4.268, 2.559, 22.087], [1.542, 9.558, 21.885], [9.192, 4.308, 23.894], [5.378, 0.807, 22.369], [3.232, 9.593, 18.224], [4.435, 7.872, 18.46], [1.499, 4.31, 23.849], [4.718, 0.669, 16.307], [9.516, 6.06, 22.084], [0.658, 7.191, 12.687], [6.817, 3.266, 14.932], [2.181, 1.826, 13.319], [2.095, 4.788, 16.314], [2.952, 7.819, 19.911], [8.783, 4.358, 14.725], [0.66, 8.037, 15.322], [5.289, 9.65, 14.809], [3.21, 6.062, 18.172], [5.989, 6.158, 15.837], [0.273, 5.467, 14.722], [8.152, 7.643, 19.496], [2.311, 9.514, 16.109], [9.801, 7.837, 17.663], [4.554, 8.15, 16.313], [8.443, 9.831, 18.055], [5.514, 3.234, 12.685]]}, "structure_after_r2SCAN": {"cell_angstrom": [10.5, 10.5, 29.0], "elements": "O O Si O O Si O Si Si O O O Si O O O O O O O O O O Si O O O O O Si Si O Si Si O O O O Si O O O O Si Si O Si Si Si O O Si Si O Si O O O Si O O O Si O Si O O Si O O O Si O O Hf O O O Hf O Hf O O O O O O Hf O O Hf O O O O O Hf O Hf O Hf O Hf O Hf Hf O Hf Hf Hf O Hf O O Hf O O Hf O Hf O Hf O O O O O O O O Hf Hf O Hf O O O O Hf O Hf O O O O O Sr Sr O Lu O Lu O Sr O O Sr Sr O O Sr", "tags": "10111001000001111011110001100110010111100010001010000010110100100001101012122121121112211211112112221122221222212121212211221221111211122221121211111111111111111", "positions_angstrom": [[6.79, 7.055, 11.184], [4.267, 9.809, 8.708], [2.262, 2.71, 10.369], [0.785, 2.336, 11.071], [10.622, 4.816, 11.496], [1.011, 0.326, 6.66], [6.202, 9.382, 6.787], [6.637, 10.512, 11.732], [4.406, 6.244, 7.129], [1.91, 1.123, 5.559], [3.037, 5.492, 7.52], [6.726, 3.792, 5.1], [10.164, 8.204, 6.548], [1.145, 6.628, 9.912], [8.65, 3.171, 11.442], [3.826, 7.857, 12.023], [10.308, 2.953, 13.444], [7.624, 4.59, 7.518], [2.61, 9.721, 10.712], [6.625, 0.396, 13.27], [3.284, 2.913, 11.564], [2.806, 1.443, 9.557], [8.337, 10.475, 7.778], [10.288, 6.881, 9.089], [7.386, 8.302, 8.826], [1.98, 3.898, 9.287], [7.78, 9.482, 11.15], [5.408, 3.419, 7.381], [9.9, 5.67, 8.083], [3.752, 9.445, 11.874], [6.591, 6.733, 12.768], [10.489, 1.35, 7.366], [3.357, 1.663, 6.086], [1.167, 6.04, 11.417], [8.288, 2.269, 6.446], [2.771, 6.583, 14.149], [2.69, 5.56, 11.753], [5.123, 5.83, 12.896], [7.785, 8.043, 10.37], [9.252, 4.658, 5.596], [2.946, 2.609, 7.367], [0.332, 9.541, 5.934], [3.524, 10.08, 13.37], [2.288, 4.052, 7.695], [7.985, 3.82, 6.127], [8.599, 2.178, 9.082], [7.684, 2.614, 10.292], [4.647, 9.438, 7.166], [2.844, 10.397, 9.228], [0.233, 6.815, 5.913], [1.908, 10.267, 7.885], [6.268, 4.406, 8.371], [8.918, 1.454, 7.684], [4.84, 5.424, 5.763], [1.049, 6.835, 14.132], [10.433, 8.205, 8.162], [5.172, 9.958, 11.289], [6.595, 3.779, 9.836], [7.622, 9.087, 7.441], [9.19, 7.237, 10.24], [4.16, 0.255, 6.313], [5.475, 5.844, 8.338], [10.226, 3.3, 11.886], [4.175, 7.852, 6.919], [10.364, 5.351, 6.551], [8.543, 8.26, 6.388], [1.026, 4.237, 6.694], [3.608, 6.455, 12.746], [7.686, 5.748, 13.407], [4.233, 2.712, 5.169], [6.764, 1.446, 10.891], [5.255, 3.833, 5.785], [6.372, 8.005, 13.707], [6.994, 0.982, 23.518], [7.311, 2.689, 19.423], [6.997, 4.482, 23.528], [1.743, 0.98, 23.518], [8.446, 0.966, 19.792], [3.038, 9.723, 23.149], [5.99, 6.271, 18.008], [7.242, 6.288, 19.564], [9.764, 2.73, 21.759], [5.901, 1.094, 19.872], [8.825, 5.178, 16.494], [5.976, 2.721, 17.83], [9.435, 7.982, 23.57], [7.042, 6.229, 21.566], [4.624, 4.538, 18.362], [5.91, 4.418, 19.924], [7.039, 9.732, 21.561], [1.936, 6.272, 19.422], [0.628, 1.001, 19.899], [3.138, 1.002, 19.654], [5.902, 7.965, 19.943], [7.043, 2.738, 21.564], [0.772, 5.864, 17.76], [9.877, 4.348, 18.094], [1.791, 6.226, 21.566], [3.041, 2.726, 23.152], [6.995, 7.983, 23.52], [7.421, 9.667, 19.376], [8.707, 2.602, 17.865], [8.29, 9.729, 23.145], [4.511, 9.725, 21.759], [0.377, 0.98, 22.045], [8.291, 2.728, 23.149], [0.864, 10.05, 17.694], [8.291, 6.229, 23.151], [3.039, 6.224, 23.154], [0.376, 7.979, 22.045], [4.184, 7.976, 23.576], [9.862, 0.967, 18.291], [4.189, 4.474, 23.578], [0.736, 2.78, 17.759], [5.625, 7.976, 22.048], [0.684, 7.991, 19.801], [4.513, 6.226, 21.766], [5.392, 2.791, 15.746], [1.742, 7.976, 23.521], [0.38, 4.479, 22.049], [3.108, 4.493, 19.712], [1.969, 9.702, 19.431], [9.435, 0.976, 23.57], [9.762, 9.73, 21.753], [4.778, 4.604, 16.28], [4.183, 0.971, 23.572], [1.793, 2.736, 21.565], [5.938, 9.725, 18.074], [0.569, 4.41, 19.891], [3.946, 2.914, 14.366], [4.637, 0.926, 18.269], [5.63, 4.478, 22.052], [3.472, 2.791, 17.839], [2.029, 2.746, 19.418], [8.382, 4.611, 19.412], [4.515, 2.729, 21.765], [1.789, 9.727, 21.562], [9.438, 4.477, 23.572], [5.624, 0.976, 22.046], [3.439, 9.727, 17.943], [4.645, 8.014, 18.224], [1.746, 4.479, 23.527], [4.853, 0.812, 16.07], [9.763, 6.229, 21.762], [0.78, 7.156, 12.535], [6.925, 3.326, 14.657], [2.188, 1.816, 13.358], [2.327, 4.717, 16.091], [3.172, 7.977, 19.649], [8.899, 4.393, 14.555], [0.732, 8.041, 15.11], [5.481, 9.731, 14.726], [3.414, 6.222, 17.889], [6.31, 6.29, 15.689], [0.446, 5.41, 14.537], [8.374, 7.823, 19.193], [2.47, 9.456, 15.849], [9.975, 7.973, 17.375], [4.749, 8.224, 16.081], [8.642, 10.004, 17.728], [5.479, 3.304, 12.534]]}, "run_times": ["melt and quench of 2 cells with the learned potential PET-MAD, 64 runs (161 atoms): 2,335 to 5,266 s each on 4 vCPUs (AMD EPYC, Intel Xeon).", "r²SCAN relaxation, 128 runs (161 atoms): 110 to 1,275 s each on 16 vCPUs (AMD EPYC, Intel Xeon).", "HSE06 single point, 4 runs (161 atoms): 382 to 676 s each on 16 vCPUs (AMD EPYC)."]}